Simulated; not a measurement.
{"formula": "NbS4", "space_group": "C2/c", "property": "point defect", "of": {"defect": "Cl on S's site", "site": ["S", "8f", 0.0114, 0.1539, 0.019]}, "method": {"name": "r²SCAN+rVV10 supercell at one k-point, searched from several starting structures in PBEsol, corrected for its size, and set against HSE06's band edges", "program": "VASP 6.6.1, with our DFT code for the band edges and the permittivity, and pydefect 0.10.1 for the correction", "known_error": "Twenty donors' levels were 0.15 eV from measured ones on average, but the seven deeper than 0.1 eV were 0.4 off and the worst 1.4; formation energies were 0.5 eV off for Schottky and Frenkel pairs, nearly all in halides, and a like calculation of neutral oxygen vacancies was 0.8 eV off."}, "notes": ["Charges from +1 to −1 were calculated, in a supercell of 60 atoms whose images lie 10.5 Å apart. There, at one mean-value k-point, away from Γ, VASP relaxed 13 defect structures with PBEsol, and then, with r²SCAN+rVV10, the best at each charge that the defect held. A relaxation stops, often at its first step in the second functional, once it is predicted to gain under 4 meV more in the first or 8 meV in the second, and that gain is counted. One that runs out of steps may have up to 50 meV left. The size correction (after Kumagai and Oba) uses a static permittivity of 5.1 to 11.8 by axis. Of three sites it is on the one that is lowest at a charge of +1, by 0.06 and 0.20 eV in PBEsol. Its other charges were started only there, and on another site its levels may differ. Of the four sites that S has, only three were calculated."], "caution": "Some of these results are doubtful; see the notes after them.", "structure": {"cell": {"a": 13.261, "b": 10.491, "c": 7.012, "beta": 112.78}, "sites": [["Nb", "8f", 0.133, 0.2516, 0.3828], ["S", "8f", 0.0114, 0.1539, 0.019], ["S", "8f", 0.03, 0.3488, 0.0361], ["S", "8f", 0.2265, 0.3099, 0.7564], ["S", "8f", 0.2474, 0.4407, 0.5558]], "relaxed_in": "r²SCAN+rVV10", "starting_structure": "a guess, made by putting other elements into another crystal's structure, and relaxing or resizing it with learned potentials"}, "values": {"host_band_gap_eV": 1.61, "stable_charges": [0, -1], "further_charges_may_be_stable": true, "transition_levels": [{"charges": "0/-1", "above_valence_band_eV": 0.25, "below_conduction_band_eV": 1.35, "kind": "probably a shallow acceptor"}], "formation_energy_with_fermi_level_at_valence_band_top_eV": {"0": 1.21, "-1": 1.46}, "formation_energy_with_fermi_level_in_mid_gap_eV": 0.66, "growth_for_these_energies": {"favours_the_defect": "most", "chemical_potentials_from_elements_at_0_K_eV": {"Cl": -1.26, "S": 0.0}, "in_equilibrium_with": ["the phases into which the crystal would decompose, in its place", "elemental S", "solid NbS₃ from the Materials Project", "solid NbS₂Cl₂ from the Materials Project"]}, "unpaired_electrons": {"0": 1, "-1": 0}}, "ground_state": {"method": "r²SCAN+rVV10", "program": "our DFT code", "energy_above_hull_meV_per_atom": 16, "magnetic_order": "none"}, "notes_on_the_results": {"notes": ["Aligned by the mean electrostatic potential, HSE06's valence-band top lies 0.29 eV below r²SCAN+rVV10's, and its conduction-band bottom 0.22 eV above r²SCAN+rVV10's, whose gap is 1.10 eV with the supercell's settings. Unless it is said below, a deep level stays put while those edges move, so its depth changes by that edge's shift.", "At a charge of 0 the hole has a wide orbital made of the band's own states, so that hole's energy is counted from the valence-band top, and moves with it from r²SCAN to HSE06.", "At a charge of 0, with one unpaired electron and 74% of the atoms' spin on three Nb, it has 2 Nb at 2.50 to 2.73 Å and 2 S at 2.82 to 3.02 Å, where S had 1 S at 2.06 Å and 2 Nb at 2.49 to 2.64 Å, and lies 0.6 Å off the site. At a charge of −1, it has 1 Nb at 2.51 Å and 1 S at 2.77 Å, where S had 1 S at 2.06 Å and 1 Nb at 2.49 Å (of which 1 S is now 3.10 Å away), and lies 0.8 Å off the site.", "These energies put the crystal 16 meV per atom above its competing phases of other formulas, which is within the functional's error, so it is taken as level with them, which narrows the chemical potentials' range or fixes them.", "The following capture's numbers are only for information, and aren't settled, since a carrier has a wide orbital, which so small a cell confines. At a charge of 0 the defect can capture an electron from the conduction-band bottom, which frees 1.35 eV. The atoms then move, by 6.3 amu^½ Å in mass-weighted distance, and give 0.23 eV to phonons, so the emission peaks at 1.12 eV. Of that relaxation, 0.03 eV is the correction for the cell's size, mostly for the ions' polarisation beyond it. The motion and its forces are only those within the cell. By the forces that set off that motion, the phonons' mean energy is 16 meV, and so the Huang–Rhys factor is 14. That makes the band 0.15 eV wide at half its height in the cold, and 0.26 eV at 300 K. The two states' parabolas cross 1.3 eV up, which is the classical barrier to capture without light. Any error in HSE06's gap passes into these energies.", "The charge +1 would be stable if its energy weren't taken to move with the valence-band top from r²SCAN to HSE06. In our runs HSE06 gave about two thirds of such defects a positive charge, so any level near that band may be wrong, and +1 may be stable.", "With the Fermi level at the valence-band top, the formation energy is 1.48 eV at a charge of +1. By these runs that charge is never stable, and in a larger cell the defect may not keep it.", "Cl₂ is taken as no richer than at 1000 K and 1 bar, and all else is at 0 K. With the Fermi level less than 0.15 eV below the conduction-band bottom its energy is below zero, so it would form until it had pushed the Fermi level back.", "The level (0/−1) is probably shallow, since nearly all of its depth is the correction for the cell's size. Only the nearest neighbours are listed, so longer bonds may be left out.", "The remaining notes are on the crystal's structure and ground state.", "Learned potentials relaxed some other structures of this formula and put them higher, and DFT didn't calculate them, so one may still be lower.", "At its size, the gap in r²SCAN+rVV10 is typically 20 to 40% too narrow, by our tests, and can be under half the real one."]}, "run_times": {"this_property": ["Our DFT code, r²SCAN single point (20 atoms, 24 k-points): 9 s on 4 vCPUs (AMD EPYC).", "Our DFT code, r²SCAN single point (20 atoms, 96 k-points): 10 s on 16 vCPUs (AMD EPYC).", "Our DFT code, r²SCAN single point with band energies, 2 runs (20 atoms, 24 k-points): 12 s (bands at 68 k-points) and 13 s (bands at 54 k-points) on 16 vCPUs (AMD EPYC).", "Our DFT code, r²SCAN single point with band energies, 2 runs (20 atoms): 16 s (24 k-points, bands at 15 k-points) and 16 s (45 k-points, bands at 4 k-points) on 4 vCPUs (AMD EPYC).", "Our DFT code, HSE06 single point with band energies (20 atoms, 36 k-points, bands at 5 k-points): 2.7 min on 32 vCPUs (AMD EPYC).", "Our DFT code, r²SCAN DFPT Γ-point phonons, permittivity and Born charges with their ground state (20 atoms, 60 k-points, further k-points of its own for the field's response): 2.2 min on 16 vCPUs (AMD EPYC).", "pydefect, finite-size charge corrections, 14 runs: 2 to 4 s each on 4 vCPUs, summing to 37 s.", "Its runs, timed or not, include those on the perfect crystal, and any on an element, but not those behind its hull of competing phases."]}}